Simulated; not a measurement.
{"formula": "WMo", "space_group": "P-1", "property": "orbital make-up of the electronic states", "method": {"name": "r²SCAN, with Löwdin's projections of the states", "program": "our DFT code", "known_error": "In our tests on 61 crystals, our DFT code and VASP agreed within 0.05 eV on a centre and 1 point on a share nine times in ten, but another choice of orbitals often changes a share by 10 to 60% of itself, and typically moves a centre by 0.1 eV, or by 0.3 for an early metal's d and 0.7 for a metal's p."}, "notes": ["Our DFT code projects the states on free atoms' orbitals, made orthogonal by Löwdin's method, and our own script averages over energy, so counts and shares are approximate.", "A shell's centre is the mean energy of the middle 80% of its filled states, over all its element's atoms, and its marks are the means around their 10% and 90% points. Its count includes its share of the bonds, so a formally empty shell has one too.", "Energies are from the Fermi level, and states are counted down to −17 eV. A shell may have gaps between its marks, so its centre is a mean and needn't be a level. Weight in a distant band can pull a mark far out, and the centre too.", "Densities of states are of both spins, and are converged to about 5%, except beside narrow peaks and in dips. Those at the Fermi level are averaged over about 0.1 eV, so beside a steep edge they take in its tail.", "The rest of the states lies in shells that aren't named, such as most elements' outer s, or in no orbital, as between the atoms. Most metals' empty p shells aren't projected on, so their neighbours' counts and shares take in part of that weight.", "These states are calculated without spin–orbit coupling, which would split W 5d."], "structure": {"cell": {"a": 5.243, "b": 5.474, "c": 9.34, "alpha": 72.99, "beta": 87.11, "gamma": 80}, "sites": [["W", "2i", 0.1249, 0.0004, 0.1251], ["W", "2i", 0.1254, 0.2507, 0.625], ["W", "2i", 0.1247, 0.7502, 0.6255], ["W", "2i", 0.3749, 0.501, 0.3745], ["Mo", "2i", 0.1252, 0.501, 0.1246], ["Mo", "2i", 0.3746, 0.0002, 0.375], ["Mo", "2i", 0.3747, 0.25, 0.8754], ["Mo", "2i", 0.3749, 0.7506, 0.875]], "relaxed_in": "r²SCAN", "starting_structure": "a calculated one from the Alexandria database"}, "values": {"filled_shells": {"W 5d": {"electrons_per_atom": 4.9, "centre_eV": -3.15, "lower_mark_eV": -5.2, "upper_mark_eV": -1.2}, "Mo 4d": {"electrons_per_atom": 5.2, "centre_eV": -3.05, "lower_mark_eV": -5.1, "upper_mark_eV": -1.2}}, "states_at_the_fermi_level_per_eV_per_atom": 0.44, "mean_states_per_eV_per_atom_in_ranges_from_the_fermi_level": {"−1.5 to 0 eV": 0.51, "−0.3 to 0 eV": 0.47, "0 to 0.3 eV": 0.52, "0 to 1.5 eV": 0.79}, "shares_at_the_fermi_level_percent": {"Mo 4d": 48, "W 5d": 39, "the rest": 13}, "states_at_the_fermi_level_per_eV_per_atom_of_its_element": {"W 5d": 0.35, "Mo 4d": 0.42}}, "ground_state": {"method": "r²SCAN", "program": "our DFT code", "energy_above_hull_meV_per_atom": 9, "magnetic_order": "none"}, "notes_on_the_results": {"notes": ["Within 1.5 eV of the Fermi level the density of states, per eV and atom and averaged over about 0.1 eV, is highest (1.09) at the upper end of that range. Within 1.5 eV of the Fermi level it is lowest (0.35) at −0.65 eV.", "The remaining notes are on the crystal's structure and ground state.", "The crystal lies 9 meV per atom above another structure of this formula, one from OQMD in space group Pm-3m."]}, "run_times": {"this_property": ["Our DFT code, r²SCAN single point with density of states (16 atoms, 196 k-points, 1,352-point k-mesh for the density of states): 2.2 min on 16 vCPUs (AMD EPYC)."]}}